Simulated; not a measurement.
{"formula": "Cs3Sn2(SO4)2Cl3", "space_group": "C2/m", "property": "orbital make-up of the electronic states", "method": {"name": "r²SCAN, with Löwdin's projections of the states", "program": "our DFT code", "known_error": "In our tests on 61 crystals, our DFT code and VASP agreed within 0.05 eV on a centre and 1 point on a share nine times in ten, but another choice of orbitals often changes a share by 10 to 60% of itself, and typically moves a centre by 0.1 eV, or by 0.3 for an early metal's d and 0.7 for a metal's p."}, "notes": ["Our DFT code projects the states on free atoms' orbitals, made orthogonal by Löwdin's method, and our own script averages over energy, so counts and shares are approximate.", "A shell's centre is the mean energy of the middle 80% of its filled states, over all its element's atoms, and its marks are the means around their 10% and 90% points. Its count includes its share of the bonds, so a formally empty shell has one too.", "What a shell has below the lowest energy that is counted, as in the 2s bands of N, O and F, is left out, so its count can be short.", "Energies are from the valence-band top, and states are counted down to −12 eV, or −17 for Cs 5p and Sn 5s. A shell may have gaps between its marks, so its centre is a mean and needn't be a level. Weight in a distant band can pull a mark far out, and the centre too.", "The shares of the highest filled and the lowest empty state are means over any states that are degenerate with them. Those within 0.3 eV can differ, since a flatter band nearby can outweigh that state.", "The rest of the states lies in shells that aren't named, such as most elements' outer s, or in no orbital, as between the atoms. Most metals' empty p shells aren't projected on, so their neighbours' counts and shares take in part of that weight.", "The empty d shell of Cs isn't projected on, so the other atoms' shares take in part of that weight.", "These states are calculated without spin–orbit coupling, which would split Cs 5p and Sn 5p.", "The remaining notes are on the crystal's structure and ground state.", "The gap in r²SCAN is typically 20 to 30% too narrow, by our tests."], "values": {"filled_shells": {"Cs 5p": {"electrons_per_atom": 6.0, "centre_eV": -6.93, "lower_mark_eV": -7.4, "upper_mark_eV": -6.0}, "Sn 5s": {"electrons_per_atom": 1.8, "centre_eV": -4.09, "lower_mark_eV": -9.0, "upper_mark_eV": -0.5}, "Sn 5p": {"electrons_per_atom": 1.1, "centre_eV": -3.19, "lower_mark_eV": -7.6, "upper_mark_eV": -0.7}, "S 3p": {"electrons_per_atom": 1.2, "centre_eV": -7.14, "lower_mark_eV": -8.2, "upper_mark_eV": -5.0}, "Cl 3p": {"electrons_per_atom": 5.6, "centre_eV": -2.14, "lower_mark_eV": -3.8, "upper_mark_eV": -1.1}, "O 2p": {"electrons_per_atom": 4.9, "centre_eV": -3.94, "lower_mark_eV": -8.0, "upper_mark_eV": -1.6}}, "shares_within_0.3_eV_of_the_valence_band_top_percent": {"Cl 3p": 47, "Sn 5s": 28, "O 2p": 13, "Sn 5p": 10, "the rest": 2}, "shares_within_0.3_eV_of_the_conduction_band_bottom_percent": {"Sn 5p": 72, "Cl 3p": 6, "O 2p": 4, "Sn 5s": 1, "S 3p": 1, "the rest": 16}, "shares_of_the_highest_filled_state_percent": {"Cl 3p": 47, "Sn 5s": 29, "O 2p": 13, "Sn 5p": 10, "the rest": 1}, "shares_of_the_lowest_empty_state_percent": {"Sn 5p": 72, "O 2p": 4, "Cl 3p": 4, "Sn 5s": 2, "the rest": 18}}, "structure": {"cell": {"a": 22.462, "b": 5.24, "c": 7.326, "beta": 97}, "sites": [["Cs", "2a", 0, 0, 0], ["Cs", "4i", 0.2043, 0, 0.2422], ["Sn", "4i", 0.4171, 0, 0.4105], ["S", "4i", 0.1674, 0, 0.7339], ["Cl", "2c", 0, 0, 0.5], ["Cl", "4i", 0.4109, 0, 0.7512], ["O", "4i", 0.1219, 0, 0.8599], ["O", "4i", 0.2287, 0, 0.8274], ["O", "8j", 0.16, 0.2305, 0.6091]], "relaxed_in": "r²SCAN", "starting_structure": "a calculated one from the Open Quantum Materials Database"}, "ground_state": {"method": "r²SCAN", "program": "our DFT code", "energy_above_hull_meV_per_atom": 46, "magnetic_order": "none"}, "notes_on_the_results": {"notes": ["The highest energy at which Cs 5p holds most of the states is −6.33 eV, and the next band begins 0.25 eV above that."]}, "run_times": {"this_property": ["Our DFT code, r²SCAN single point with density of states (18 atoms, 100 k-points, 968-point k-mesh for the density of states): 2.7 min on 16 vCPUs (Intel Xeon)."]}}